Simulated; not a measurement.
{"formula": "NbS2Br2", "space_group": "C2/m", "property": "electric field gradients and quadrupole couplings", "method": {"name": "r²SCAN+rVV10", "program": "dft", "known_error": "In our tests on 74 crystals, 83 quadrupole couplings of various elements lay typically 10% from the measured ones, and within 25% four times in five, though small ones can be far off."}, "notes": ["The gradients are for atoms at rest. Vzz is the tensor's principal value of largest size. A coupling is the size of eQVzz/h, for the isotope's tabulated quadrupole moment Q (Stone, IAEA, INDC(NDS)-0833, 2021). A site's number counts its element's sites in the structure's order.", "The remaining notes are on the crystal's structure and ground state.", "The gap in r²SCAN+rVV10 is typically 20 to 30% too narrow, by our tests."], "values": {"sites": {"Nb": {"Vzz_1e21_V_per_m2": 6.7, "asymmetry": 0.2, "isotope": "93Nb", "quadrupole_coupling_size_MHz": 51.8, "highest_NQR_line_MHz": 8.61}, "S1": {"Vzz_1e21_V_per_m2": 18.0, "asymmetry": 0.17, "isotope": "33S", "quadrupole_coupling_size_MHz": 30.2, "highest_NQR_line_MHz": 15.2}, "S2": {"Vzz_1e21_V_per_m2": 19.1, "asymmetry": 0.16, "isotope": "33S", "quadrupole_coupling_size_MHz": 32.1, "highest_NQR_line_MHz": 16.1}, "Br": {"Vzz_1e21_V_per_m2": -26.2, "asymmetry": 0.78, "Vzz_axis": "at 88° to its shortest bond (to Nb)", "isotope": "79Br", "quadrupole_coupling_size_MHz": 196, "highest_NQR_line_MHz": 107}}}, "structure": {"cell": {"a": 6.593, "b": 11.357, "c": 6.918, "beta": 110.16}, "sites": [["Nb", "4g", 0, 0.1256, 0], ["S", "4i", 0.1419, 0, 0.3131], ["S", "4i", 0.3261, 0, 0.1338], ["Br", "8j", 0.2302, 0.2036, 0.7635]], "relaxed_in": "r²SCAN+rVV10", "starting_structure": "a calculated one from the Materials Project"}, "ground_state": {"method": "r²SCAN+rVV10", "program": "dft", "energy_above_hull_meV_per_atom": 0, "magnetic_order": "none"}, "notes_on_the_results": {"notes": ["By Löwdin's projections, Br's p orbital along the axis of Vzz holds 1.93 electrons, and the two across it 1.70 each on average. These counts move charge from anions to cations, so they compare only between sites with like neighbours, and to about 0.03 electron. In our tests such counts followed large changes of a gradient, but not always those of about 10%."]}, "run_times": {"this_property": ["r²SCAN+rVV10 single point with electric field gradients (10 atoms, 180 k-points): 7 s on 16 vCPUs (AMD EPYC).", "r²SCAN+rVV10 single point (10 atoms, 180 k-points): 10 s on 16 vCPUs (AMD EPYC).", "Together these used 4.5 vCPU-minutes."]}}